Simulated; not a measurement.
{"formula": "Y3NiGe3", "space_group": "C2/m", "property": "optical response and colour of a metal", "method": {"name": "r²SCAN", "program": "dft", "known_error": "In our tests on 21 metals, its reflectance near 633 nm missed the measured one by 4 percentage points in the median, but by 19 to 28 in copper, TiN and AuAl₂, and in an earlier test by 38 in VN."}, "notes": ["The spectrum is that of independent particles, without local fields or spin–orbit coupling. The free electrons' damping isn't calculated, but taken as 0.1 eV. The transitions between bands are smeared by 0.1 eV, and their lifetimes, which would smooth peaks and dips, are left out.", "A reflectance is a flat surface's at normal incidence, and the colour is that of its mirror reflection in daylight. They and ε are means over polarisations. The film is free-standing and has that mean ε, and the sunlight is AM1.5G. The sphere is far smaller than the wavelength, and a value for a range is a mean over photon energy.", "The lowest plasmon is taken as the first energy at which ε₁ rises through zero with an ε₂ under 2, or under 5 if that zero is sharp. The strongest peak of energy loss can lie far higher. Over 8 eV ε₁ often grazes zero, so the plasmon can be many eV wide, and another zero could have counted. Its energy hasn't been tested against measurement."], "structure": {"cell": {"a": 10.538, "b": 4.219, "c": 13.85, "beta": 110.34}, "sites": [["Y", "4i", 0.0328, 0, 0.3831], ["Y", "4i", 0.0977, 0, 0.9211], ["Y", "4i", 0.2468, 0, 0.2297], ["Ni", "4i", 0.2528, 0, 0.6015], ["Ge", "4i", 0.3553, 0, 0.4562], ["Ge", "4i", 0.3736, 0, 0.9223], ["Ge", "4i", 0.4568, 0, 0.7613]], "relaxed_in": "r²SCAN", "starting_structure": "a calculated one from the Alexandria database"}, "values": {"unscreened_plasma_energy_of_free_electrons_eV": 2.38, "least_unscreened_plasma_energy_over_polarisations_eV": 2.24, "polarisation_of_plasmon_and_onset": "in the direction in which the crystal conducts best", "lowest_plasmon_eV": 15.26, "interband_onset_eV": null, "reflectance_percent": {"450 nm": 42, "550 nm": 42, "633 nm": 44, "650 nm": 44}, "permittivity_at_633_nm": {"ε1": 5.0, "ε2": 14}, "interband_ε2": {"0.5 eV": 46, "0.75 eV": 42, "1 eV": 31, "1.25 eV": 15, "1.5 eV": 14, "2 eV": 14, "3 eV": 13, "5 eV": 10}, "colour_CIELAB": {"L*": 71, "a*": 0, "b*": 1, "C*": 1}, "sunlight_absorbed_by_an_opaque_piece_percent": 52, "daylight_through_a_10_nm_film_percent": 32, "width_of_hyperbolic_range_eV": 0.0, "absorption_of_a_small_sphere_in_water_um2_per_um3": {"400 to 700 nm": 14, "700 to 1350 nm": 7.2}, "mean_interband_ε2_from_800_to_2500_nm": 28}, "ground_state": {"method": "r²SCAN", "program": "dft", "energy_above_hull_meV_per_atom": 6, "magnetic_order": "none"}, "notes_on_the_results": {"notes": ["The free electrons' plasma energy is 2.38 eV (2.6 at 16° from a, 2.2 along b and 2.2 at 37° from c). The plasmon is given for light polarised in the direction in which the crystal conducts best. That polarisation's ε₁ first rises through zero at 0.41 eV, but with an ε₂ of 57 that is too damped to count as a plasmon. The lowest zero that is sharp, or has little loss, is the plasmon at 15.26 eV.", "For light polarised in the direction in which the crystal conducts best, the ε₂ of the transitions between bands is already over 1 at 0.3 eV, the lowest energy that is looked at, so no onset is given. A clear window, in which it stays under 1 just above the plasmon, is looked for only where the plasmon lies under 5 eV.", "At 633 nm, depending on the polarisation, the reflectance runs from 41 to 45%, a contrast of 4 points.", "The absorption of a small sphere of it in water has no strong, clear peak between 0.5 and 5 eV, but rises to 48 μm² per μm³ by 5 eV. The sphere's plasmon needs ε₁ near −3.5 and a small ε₂.", "From 0.35 eV to 1.46 eV, ε₁ is negative for one polarisation and positive for another, and that is the widest of several such stretches. But to count as hyperbolic it has to be larger in size than ε₂ in both, and no such range is 0.05 eV wide. Within that stretch it comes nearest at 1.28 eV, where ε is −6.7 + 11i at 38° from c and 6.8 + 16i along b."]}, "run_times": {"this_property": ["r²SCAN single point with independent-particle optics (14 atoms, 240 k-points, 120-point k-mesh for the optics, 217 bands, k·p interpolation between the k-points): 89 s on 16 vCPUs (AMD EPYC)."]}}